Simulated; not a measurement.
{"formula": "Cr4WF12", "space_group": "I4/mmm", "property": "a calculation that gave no result", "of": {"calculation": "magnetocrystalline anisotropy", "settings": {"functional": "r2SCAN", "self-consistent": false}}, "method": {"name": "magnetocrystalline anisotropy, for the crystal as relaxed in r²SCAN+U (U = 1 eV on Cr and 3 eV on W)", "program": "dft"}, "notes": ["The remaining notes are on the crystal's structure and ground state.", "The gap in r²SCAN+U may be too narrow, but a U on Mo or W can also open a gap in a crystal that is really a metal.", "The magnetic orders were compared without spin–orbit coupling, which is strong on W, and can change which is lowest.", "r²SCAN+U can choose the wrong magnetic order, or give one to a crystal that really has none."], "caution": "The crystal's structure or ground state is in some doubt; see the notes after the results.", "structure": {"cell": {"a": 8.301, "c": 7.392}, "sites": [["Cr", "8f", 0.25, 0.25, 0.25], ["W", "2a", 0, 0, 0], ["F", "8h", 0.3009, 0.3009, 0], ["F", "16n", 0, 0.2048, 0.165]], "relaxed_in": "r²SCAN+U (U = 1 eV on Cr and 3 eV on W)", "starting_structure": "a calculated one from the Alexandria database"}, "ground_state": {"method": "r²SCAN+U", "program": "dft", "energy_above_hull_meV_per_atom": 239, "magnetic_order": "ferromagnetic"}, "notes_on_the_results": {"notes": ["The anisotropy is not settled, since the spins' response to spin–orbit coupling comes out unstable. An unstable response may be the method's fault, or the calculated collinear order may be no minimum.", "The remaining notes are on the crystal's structure and ground state.", "The lowest calculated mixture of competing phases rests on the fitted energy of W, with which that metal's compounds are usually off by 0.1 eV for each of its atoms, and seldom by over 0.3. Alloys and other metal-rich compounds of W are left out in r²SCAN+U, and one of them might lower the mixture.", "The gap depends on the magnetic order: on the k-points of the final runs in r²SCAN+U, an order with opposed spins at +3.1 meV per Cr or W atom has a gap about 0.4 eV wider than the given order's."]}, "run_times": {"this_calculation": ["r²SCAN single point with force-theorem magnetic anisotropy, stopped by an error, 3 runs (17 atoms, 32 k-points, spin-polarised): 21 to 53 s each on 16 vCPUs (AMD EPYC), summing to 1.7 min."]}}